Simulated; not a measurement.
{"formula": "Sc8Fe2Zn", "space_group": "Imm2", "property": "orbital make-up of the electronic states", "method": {"name": "r²SCAN, with Löwdin's projections of the states", "program": "our DFT code", "known_error": "In our tests on 61 crystals, our DFT code and VASP agreed within 0.05 eV on a centre and 1 point on a share nine times in ten, but another choice of orbitals often changes a share by 10 to 60% of itself, and typically moves a centre by 0.1 eV, or by 0.3 for an early metal's d and 0.7 for a metal's p."}, "notes": ["Our DFT code projects the states on free atoms' orbitals, made orthogonal by Löwdin's method, and our own script averages over energy, so counts and shares are approximate.", "A shell's centre is the mean energy of the middle 80% of its filled states, over all its element's atoms, and its marks are the means around their 10% and 90% points. Its count includes its share of the bonds, so a formally empty shell has one too.", "In our tests against measurement (in arXiv:1505.05245 and arXiv:2007.11150), r²SCAN put the d states of Zn and Cd 1.6 to 3.2 eV too high.", "Energies are from the Fermi level, and states are counted down to −12 eV, or −17 for Sc 3d and Zn 3d. A shell may have gaps between its marks, so its centre is a mean and needn't be a level. Weight in a distant band can pull a mark far out, and the centre too.", "Densities of states are of both spins, and are converged to about 5%, except beside narrow peaks and in dips. Those at the Fermi level are averaged over about 0.1 eV, so beside a steep edge they take in its tail.", "The rest of the states lies in shells that aren't named, such as most elements' outer s, or in no orbital, as between the atoms. Most metals' empty p shells aren't projected on, so their neighbours' counts and shares take in part of that weight.", "The d shell of Sc is wide enough to take in part of the neighbours' states, so its weight in the filled states and at the Fermi level can be too high.", "The remaining notes are on the crystal's structure and ground state.", "r²SCAN puts the magnetic metals Cr, Fe and Co too low in energy beside many of their compounds, so one that has been made can seem unstable, most of all where that element is among its competing phases.", "r²SCAN can give a metal moments that are too large, or that the real one lacks, and can choose the wrong order."], "structure": {"cell": {"a": 4.789, "b": 14.56, "c": 6.493}, "sites": [["Sc", "2a", 0, 0, 0], ["Sc", "2b", 0, 0.5, 0.2086], ["Sc", "4d", 0, 0.1607, 0.6242], ["Sc", "4d", 0, 0.2104, 0.0937], ["Sc", "4d", 0, 0.3881, 0.7813], ["Fe", "4d", 0, 0.3354, 0.3994], ["Zn", "2a", 0, 0, 0.4133]], "relaxed_in": "r²SCAN", "starting_structure": "a calculated one from the Alexandria database"}, "values": {"filled_shells": {"Sc 3d": {"electrons_per_atom": 1.9, "centre_eV": -1.14, "lower_mark_eV": -2.8, "upper_mark_eV": -0.3}, "Fe 3d": {"electrons_per_atom": 6.8, "centre_eV": -2.13, "lower_mark_eV": -3.1, "upper_mark_eV": -0.6}, "Zn 3d": {"electrons_per_atom": 9.9, "centre_eV": -7.18, "lower_mark_eV": -7.2, "upper_mark_eV": -7.1}}, "states_at_the_fermi_level_per_eV_per_atom": 0.65, "mean_states_per_eV_per_atom_in_ranges_from_the_fermi_level": {"−1.5 to 0 eV": 1.13, "−0.3 to 0 eV": 0.86, "0 to 0.3 eV": 0.4, "0 to 1.5 eV": 1.2}, "shares_at_the_fermi_level_percent": {"Sc 3d": 63, "Fe 3d": 13, "the rest": 24}, "states_at_the_fermi_level_per_eV_per_atom_of_its_element": {"Sc 3d": 0.56, "Fe 3d": 0.46, "Zn 3d": 0.007}}, "ground_state": {"method": "r²SCAN", "program": "our DFT code", "energy_above_hull_meV_per_atom": 79, "magnetic_order": "antiferromagnetic"}, "notes_on_the_results": {"notes": ["Within 1.5 eV of the Fermi level the density of states, per eV and atom and averaged over about 0.1 eV, is highest (1.69) at +1.05 eV. Within 1.5 eV of the Fermi level it is lowest (0.34) at +0.20 eV."]}, "run_times": {"this_property": ["Our DFT code, r²SCAN single point with density of states (22 atoms, 144 k-points, 700-point k-mesh for the density of states, spin-polarised): 5.1 min on 16 vCPUs (AMD EPYC)."]}}